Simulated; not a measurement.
{"material": "amorphous SiO₂/largely crystalline HfO₂ with an oxide layer of 75% V and 25% Sn", "family": "dipole layers between amorphous silica and largely crystalline hafnia", "design": {"dopant": "Sn", "codopant": "V", "share": 75}, "added_cations_1e14_per_cm2": {"Sn": 1.81, "V": 5.44}, "method": "Learned potentials made this structure. NEP89 quenched the two films, and PET-MAD relaxed them, and then, with every mass set to 25 u, melted the middle of the stack at 5000 K, held it at 3200 K for 4.5 ps, cooled it to 1400 K in 9 ps and then to 100 K, and relaxed it. r²SCAN at 500 eV (PAW, Γ point, dipole correction) then relaxed it for up to 12 steps, towards 0.12 eV/Å. Atoms tagged 0 stayed where the potentials put them, and those tagged 2 moved as one body. The undoped stacks' and crystalline oxides' values were calculated beforehand in the DFT code, with the same PAW files. A threshold shift is the vacuum step of a blank, which is the same stack with a layer of HfO₂, less this stack's.", "check_against_measurements": "This method missed its check: for six elements, differences between mean shifts were 0.32 V off, where 0.25 was allowed and predicting no change gives 0.44. That supports a large change's direction, and not its size. The other quantities are unchecked. No measured shift was compared for Sn. No measured shift was compared for V.", "limits": "There is no silicon channel, gate metal or fixed charge, and the layer was put at the interface by hand. The potentials have no explicit long-range electrostatics. PET-MAD's energies favour large dipoles more than r²SCAN's do, so it probably exaggerates differences between layers. The slab's free faces can set its gap. The melt's height is fixed by an assumed volume for each oxide, which the added thickness mostly repeats.", "note": "This is one small glass. Its step scatters from glass to glass by 0.6 to 1.2 V, depending on the layer, so only the mean of many is a prediction. A state's shares are as the DFT code divides it among the atoms, and another division would give other shares.", "zero_of_the_shifts": "The blank only adds HfO₂ to HfO₂, which should shift nothing, yet its vacuum step lies 0.26 ± 0.05 V from that of the stack with no layer, for an unknown cause. So the zero of these shifts is unsure by about that much, and those from the blank were mostly more negative than the measured ones. This layer's mean shift is negative from the blank and positive from the stack with no layer, so the calculation doesn't show which way it moves a threshold.", "threshold_shift_of_all_cells_V": {"mean": -0.144, "standard_error": 0.078, "cells": 119, "mean_from_the_stack_with_no_layer": 0.134}, "r2SCAN": {"vacuum_step_hafnia_less_silica_eV": -1.031, "slab_gap_eV": 1.81, "highest_filled_state_shares": {"O": 0.95, "Si": 0.0, "Hf": 0.05, "V": 0.0, "Sn": 0.0}, "lowest_empty_state_shares": {"O": 0.33, "Si": 0.0, "Hf": 0.01, "V": 0.53, "Sn": 0.12}, "threshold_shift_V": -0.561, "largest_force_left_eV_per_angstrom": 0.109, "dopants": {"Sn": {"effective_coordination_number": 4.43, "oxygen_bond_angstrom": 1.989, "share_of_its_oxygens_on_Si": 0.22, "share_of_its_oxygens_on_Hf": 0.22}, "V": {"effective_coordination_number": 3.65, "oxygen_bond_angstrom": 1.716, "share_of_its_oxygens_on_Si": 0.0, "share_of_its_oxygens_on_Hf": 0.5}}, "Si_O_Si_bridges": 47, "oxygens_on_one_Si": 2, "O_O_bonds": 0}, "structure_from_the_learned_potentials": {"cell_angstrom": [10.5, 10.5, 30.0], "elements": "O O O Si O O Si O O Si Si Si O O Si Si O Si O Si O Si Si Si O O Si O Si O O O Si Si O O Si O O Si O O Si O O O O O O O O O O Si O Si Si O O Si O O O O O O O O Si O O O O O O O Hf Hf Hf Hf Hf Hf O Hf O Hf O O O O Hf O Hf O O O Hf O O Hf O O O O O O Hf Hf O O O O Hf Hf O O O O O O O O O O Hf O O O O O Hf Hf Hf Hf O Hf O Hf O O O O O Hf V V O O V V V O O O O O O O O O O O O Sn O O O O V Sn O", "tags": "100100001000001110111101111100100010100001000010111100110001100001110101211222212111111212221122221122111111212121212111212221212211222212121221111111111111111111111111111", "positions_angstrom": [[1.353, 10.289, 12.801], [1.394, 6.51, 7.539], [8.62, 4.161, 5.281], [0.379, 6.601, 11.162], [8.257, 10.079, 8.821], [5.277, 7.773, 5.753], [3.845, 8.242, 6.321], [9.301, 0.424, 6.72], [5.012, 8.38, 10.25], [4.896, 7.31, 9.032], [1.675, 0.043, 8.907], [8.517, 4.153, 8.409], [9.757, 8.275, 7.453], [2.667, 0.768, 7.87], [8.382, 9.985, 10.472], [6.999, 2.267, 11.166], [5.644, 2.368, 12.074], [6.628, 7.547, 6.607], [4.236, 5.987, 9.74], [2.63, 0.229, 11.942], [4.031, 2.255, 10.006], [7.326, 7.604, 12.337], [4.367, 3.67, 6.324], [4.581, 8.347, 11.823], [9.921, 10.026, 11.008], [9.805, 5.514, 11.732], [8.332, 4.978, 11.315], [0.431, 7.879, 12.182], [2.022, 5.938, 6.156], [6.277, 7.185, 8.174], [7.842, 8.573, 11.112], [3.202, 4.806, 6.19], [3.911, 0.792, 6.859], [8.727, 9.536, 7.37], [6.537, 2.6, 9.632], [3.847, 7.892, 7.925], [0.006, 9.459, 12.438], [3.892, 2.138, 5.901], [4.679, 3.568, 7.913], [0.535, 7.675, 8.259], [0.061, 2.708, 6.45], [8.009, 3.428, 11.724], [7.195, 4.681, 5.952], [7.486, 8.92, 6.539], [1.434, 8.998, 8.503], [0.747, 5.16, 5.439], [0.085, 4.998, 17.044], [3.81, 9.864, 6.078], [10.484, 7.124, 9.682], [7.612, 0.77, 11.133], [5.879, 8.204, 12.747], [3.052, 1.756, 12.302], [7.202, 4.192, 7.49], [10.064, 4.243, 6.101], [7.227, 6.058, 11.817], [3.388, 5.73, 11.126], [5.148, 2.332, 8.842], [7.341, 6.294, 5.89], [0.371, 0.977, 8.706], [4.13, 2.702, 11.563], [2.268, 0.086, 10.383], [2.702, 7.331, 5.567], [9.688, 4.899, 7.552], [8.979, 2.593, 8.526], [5.714, 4.137, 5.474], [1.783, 5.802, 10.986], [3.798, 4.285, 11.732], [8.265, 4.996, 9.716], [9.943, 1.676, 7.574], [3.712, 6.99, 12.124], [5.21, 1.019, 7.855], [3.83, 9.689, 12.258], [10.026, 0.811, 24.719], [9.753, 1.755, 17.879], [9.99, 1.89, 20.966], [1.277, 3.204, 22.703], [3.029, 4.621, 23.184], [1.277, 1.959, 24.291], [8.283, 7.203, 24.294], [10.016, 5.5, 19.209], [6.529, 4.622, 23.183], [8.349, 3.202, 20.577], [0.907, 0.228, 16.178], [8.248, 8.084, 20.593], [0.863, 9.296, 18.626], [3.264, 0.504, 19.548], [4.465, 4.296, 18.744], [8.288, 8.453, 22.711], [8.632, 4.131, 18.914], [1.278, 5.732, 22.904], [10.03, 9.868, 23.197], [1.28, 8.453, 22.71], [1.26, 2.846, 20.652], [6.597, 7.05, 20.915], [10.033, 8.5, 24.673], [3.028, 8.502, 24.667], [8.278, 1.956, 24.289], [3.026, 3.254, 24.659], [2.447, 8.334, 16.163], [4.792, 4.34, 16.648], [10.027, 3.252, 24.664], [4.778, 0.483, 22.9], [10.131, 9.569, 21.041], [3.109, 1.986, 20.916], [5.626, 2.767, 15.656], [9.987, 7.04, 20.705], [4.978, 8.103, 20.585], [2.799, 5.515, 19.226], [4.78, 5.736, 22.896], [1.284, 4.154, 19.112], [6.526, 3.253, 24.655], [3.046, 4.478, 21.022], [3.026, 9.87, 23.193], [6.526, 0.104, 19.167], [3.033, 6.059, 24.712], [6.523, 4.032, 21.04], [8.28, 0.48, 22.904], [10.072, 4.423, 21.043], [2.96, 3.205, 16.439], [3.187, 7.12, 20.435], [3.028, 0.813, 24.715], [0.709, 2.635, 15.75], [1.276, 0.481, 22.906], [4.776, 3.209, 22.7], [6.528, 9.87, 23.192], [7.893, 1.424, 19.803], [6.53, 6.059, 24.711], [6.527, 9.628, 21.048], [8.284, 3.204, 22.702], [8.281, 5.732, 22.9], [9.829, 0.446, 19.58], [4.727, 3.28, 20.548], [4.777, 1.959, 24.285], [4.781, 7.206, 24.29], [10.029, 6.058, 24.716], [10.03, 4.619, 23.188], [4.741, 9.556, 19.164], [1.28, 7.204, 24.295], [3.241, 0.955, 14.894], [6.531, 8.501, 24.664], [2.81, 9.62, 20.977], [4.779, 8.458, 22.708], [6.526, 0.813, 24.713], [1.239, 8.182, 20.477], [0.995, 9.077, 16.86], [6.944, 6.84, 17.629], [8.938, 10.435, 16.307], [5.133, 1.579, 19.578], [2.451, 1.447, 16.156], [1.32, 4.279, 16.235], [6.8, 1.492, 15.735], [9.544, 9.802, 13.674], [4.579, 5.702, 15.147], [6.831, 0.164, 14.66], [5.598, 7.236, 18.534], [8.296, 9.503, 19.1], [3.197, 0.706, 17.494], [1.213, 6.759, 18.948], [8.382, 2.329, 15.599], [2.827, 5.504, 17.113], [1.519, 5.286, 14.829], [10.245, 8.25, 16.28], [7.212, 8.057, 16.416], [2.918, 6.604, 15.418], [8.145, 7.562, 13.712], [6.574, 5.296, 16.996], [6.569, 0.813, 17.242], [1.293, 1.177, 19.422], [9.751, 1.421, 16.286], [8.226, 9.062, 14.981], [8.34, 6.799, 18.727]]}, "structure_after_r2SCAN": {"cell_angstrom": [10.5, 10.5, 30.0], "elements": "O O O Si O O Si O O Si Si Si O O Si Si O Si O Si O Si Si Si O O Si O Si O O O Si Si O O Si O O Si O O Si O O O O O O O O O O Si O Si Si O O Si O O O O O O O O Si O O O O O O O Hf Hf Hf Hf Hf Hf O Hf O Hf O O O O Hf O Hf O O O Hf O O Hf O O O O O O Hf Hf O O O O Hf Hf O O O O O O O O O O Hf O O O O O Hf Hf Hf Hf O Hf O Hf O O O O O Hf V V O O V V V O O O O O O O O O O O O Sn O O O O V Sn O", "tags": "100100001000001110111101111100100010100001000010111100110001100001110101211222212111111212221122221122111111212121212111212221212211222212121221111111111111111111111111111", "positions_angstrom": [[1.448, 10.247, 12.746], [1.394, 6.51, 7.539], [8.62, 4.161, 5.281], [0.42, 6.559, 11.14], [8.257, 10.079, 8.821], [5.277, 7.773, 5.753], [3.845, 8.242, 6.321], [9.301, 0.424, 6.72], [5.038, 8.357, 10.264], [4.896, 7.31, 9.032], [1.675, 0.043, 8.907], [8.517, 4.153, 8.409], [9.757, 8.275, 7.453], [2.667, 0.768, 7.87], [8.427, 9.976, 10.463], [7.029, 2.249, 11.151], [5.672, 2.317, 12.054], [6.628, 7.547, 6.607], [4.254, 5.999, 9.774], [2.71, 0.238, 11.906], [4.036, 2.282, 10.006], [7.39, 7.592, 12.341], [4.367, 3.67, 6.324], [4.65, 8.348, 11.84], [9.993, 9.978, 10.925], [9.839, 5.485, 11.712], [8.353, 4.967, 11.312], [0.52, 7.844, 12.131], [2.022, 5.938, 6.156], [6.277, 7.185, 8.174], [7.879, 8.576, 11.118], [3.202, 4.806, 6.19], [3.911, 0.792, 6.859], [8.727, 9.536, 7.37], [6.547, 2.58, 9.622], [3.847, 7.892, 7.925], [0.116, 9.423, 12.341], [3.892, 2.138, 5.901], [4.679, 3.568, 7.913], [0.535, 7.675, 8.259], [0.061, 2.708, 6.45], [8.023, 3.42, 11.715], [7.195, 4.681, 5.952], [7.486, 8.92, 6.539], [1.434, 8.998, 8.503], [0.747, 5.16, 5.439], [0.751, 4.837, 16.681], [3.81, 9.864, 6.078], [10.505, 7.082, 9.669], [7.688, 0.771, 11.131], [5.936, 8.174, 12.771], [3.061, 1.776, 12.277], [7.202, 4.192, 7.49], [10.064, 4.243, 6.101], [7.26, 6.056, 11.807], [3.432, 5.722, 11.163], [5.148, 2.332, 8.842], [7.341, 6.294, 5.89], [0.371, 0.977, 8.706], [4.168, 2.705, 11.564], [2.325, 0.081, 10.356], [2.702, 7.331, 5.567], [9.688, 4.899, 7.552], [8.979, 2.593, 8.526], [5.714, 4.137, 5.474], [1.837, 5.78, 10.993], [3.876, 4.292, 11.765], [8.266, 4.994, 9.714], [9.943, 1.676, 7.574], [3.759, 6.982, 12.209], [5.21, 1.019, 7.855], [3.926, 9.714, 12.21], [10.694, 0.735, 24.371], [10.424, 1.72, 17.522], [10.664, 1.823, 20.614], [1.945, 3.128, 22.355], [3.698, 4.545, 22.836], [1.945, 1.882, 23.943], [8.951, 7.127, 23.946], [10.692, 5.398, 18.861], [7.197, 4.546, 22.836], [9.011, 3.116, 20.227], [1.453, 0.076, 15.854], [8.89, 8.007, 20.276], [1.519, 9.192, 18.274], [3.942, 0.41, 19.212], [5.06, 4.099, 18.343], [8.956, 8.376, 22.364], [9.321, 4.032, 18.554], [1.947, 5.656, 22.556], [10.698, 9.791, 22.849], [1.948, 8.377, 22.363], [1.933, 2.777, 20.3], [7.229, 7.008, 20.604], [10.701, 8.423, 24.325], [3.696, 8.425, 24.319], [8.946, 1.88, 23.941], [3.694, 3.178, 24.311], [2.936, 8.185, 15.672], [5.349, 4.259, 16.272], [10.695, 3.176, 24.316], [5.446, 0.407, 22.552], [10.804, 9.497, 20.7], [3.76, 1.906, 20.568], [6.163, 2.722, 15.236], [10.64, 6.962, 20.316], [5.583, 8.02, 20.253], [3.498, 5.465, 18.843], [5.448, 5.66, 22.548], [1.968, 4.11, 18.787], [7.194, 3.176, 24.307], [3.738, 4.415, 20.659], [3.694, 9.793, 22.845], [7.207, 0.005, 18.846], [3.701, 5.982, 24.364], [7.185, 3.943, 20.677], [8.948, 0.403, 22.557], [10.729, 4.354, 20.691], [3.514, 3.075, 16.086], [3.78, 7.034, 20.15], [3.696, 0.737, 24.367], [1.293, 2.477, 15.334], [1.944, 0.405, 22.558], [5.444, 3.133, 22.352], [7.196, 9.794, 22.844], [8.583, 1.331, 19.451], [7.198, 5.983, 24.363], [7.184, 9.557, 20.708], [8.952, 3.128, 22.355], [8.949, 5.656, 22.552], [10.506, 0.367, 19.244], [5.383, 3.19, 20.198], [5.445, 1.883, 23.937], [5.449, 7.129, 23.942], [10.697, 5.981, 24.368], [10.698, 4.543, 22.84], [5.436, 9.426, 18.779], [1.948, 7.128, 23.947], [3.82, 0.784, 14.589], [7.199, 8.425, 24.316], [3.506, 9.528, 20.621], [5.447, 8.382, 22.36], [7.194, 0.736, 24.365], [1.896, 8.078, 20.126], [1.547, 8.914, 16.516], [7.382, 6.66, 17.466], [9.441, 10.328, 16.169], [5.803, 1.435, 19.332], [3.01, 1.3, 15.827], [1.917, 4.1, 15.803], [7.328, 1.481, 15.454], [9.664, 9.778, 13.561], [5.184, 5.58, 14.722], [7.174, 0.047, 14.544], [5.944, 6.839, 18.355], [8.97, 9.398, 18.772], [3.79, 0.584, 17.154], [1.88, 6.681, 18.56], [8.967, 2.181, 15.215], [3.485, 5.433, 16.693], [2.133, 5.113, 14.4], [10.722, 8.141, 16.033], [7.532, 8.052, 16.418], [3.509, 6.479, 14.928], [8.264, 7.516, 13.675], [7.152, 5.198, 16.642], [7.146, 0.983, 17.023], [1.962, 1.095, 19.078], [10.309, 1.277, 15.968], [8.508, 8.99, 14.94], [8.835, 6.654, 18.446]]}, "run_times": ["melt and quench of 2 cells with the learned potential PET-MAD, 64 runs (171 atoms): 2,137 to 6,844 s each on 4 vCPUs (AMD EPYC, Intel Xeon).", "r²SCAN relaxation, 128 runs (171 atoms): 112 to 1,856 s each on 16 vCPUs (AMD EPYC, Intel Xeon).", "HSE06 single point, 4 runs (171 atoms): 634 to 1,281 s each on 16 vCPUs (AMD EPYC, Intel Xeon)."]}